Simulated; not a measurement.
{"formula": "Li3AlN2", "space_group": "Ia-3", "property": "point defect", "of": {"defect": "interstitial H"}, "method": {"name": "r²SCAN supercell at one k-point, searched from several starting structures in PBEsol, corrected for its size, and set against HSE06's band edges", "program": "VASP 6.6.1, with our DFT code for the band edges and the permittivity, and pydefect 0.10.1 for the correction", "known_error": "Hydrogen's levels were 0.07 eV from measured ones on average in eight semiconductors, though in wide gaps it came out deep where a shallow state is also seen; formation energies were 0.5 eV off for Schottky and Frenkel pairs, nearly all in halides, and a like calculation of neutral oxygen vacancies was 0.8 eV off."}, "notes": ["Charges from +1 to −1 were calculated, in a supercell of 96 atoms whose images lie 9.4 Å apart. There, at one mean-value k-point, away from Γ, VASP relaxed twelve defect structures with PBEsol, and then, with r²SCAN, the best at each charge that the defect held. A relaxation stops, often at its first step in the second functional, once it is predicted to gain under 4 meV more in the first or 8 meV in the second, and that gain is counted. One that runs out of steps may have up to 50 meV left. The size correction (after Kumagai and Oba) uses a static permittivity of 9.0.", "Aligned by the mean electrostatic potential, HSE06's valence-band top lies 0.64 eV below r²SCAN's, and its conduction-band bottom 0.07 eV below r²SCAN's, whose gap is 3.57 eV with the supercell's settings. Unless it is said below, a deep level stays put while those edges move, so its depth changes by that edge's shift.", "Only its likeliest places were calculated, so a lower one may have been missed. Only the nearest neighbours are listed, so longer bonds may be left out. HSE06 often makes so wide a gap too narrow, by a few tenths of an eV or, in the widest, by over 2 eV, so levels may lie further from one edge or both than is given, and one just inside the true gap may be missed. The edges' error also passes into the formation energies of charged states, and of those with a shallow or localised carrier.", "The remaining notes are on the crystal's structure and ground state.", "The gap in r²SCAN is typically 20 to 30% too narrow, by our tests."], "caution": "Some of these results are doubtful; see the notes after them.", "structure": {"cell": {"a": 9.425}, "sites": [["Li", "48e", 0.1112, 0.1515, 0.3757], ["Al", "16c", 0.1154, 0.1154, 0.1154], ["N", "8a", 0, 0, 0], ["N", "24d", 0.217, 0, 0.25]], "relaxed_in": "r²SCAN", "starting_structure": "a measured one from the Crystallography Open Database"}, "values": {"host_band_gap_eV": 4.15, "stable_charges": [1, -1], "further_charges_may_be_stable": true, "transition_levels": [{"charges": "+1/-1", "above_valence_band_eV": 2.85, "below_conduction_band_eV": 1.3}], "formation_energy_with_fermi_level_at_valence_band_top_eV": {"+1": -0.63, "-1": 5.07}, "formation_energy_with_fermi_level_in_mid_gap_eV": 1.45, "growth_for_these_energies": {"favours_the_defect": "most", "chemical_potentials_from_elements_at_0_K_eV": {"H": -0.71}, "in_equilibrium_with": ["H₂ gas at 1000 K and 1 bar"]}}, "ground_state": {"method": "r²SCAN", "program": "our DFT code", "energy_above_hull_meV_per_atom": 0, "magnetic_order": "none"}, "notes_on_the_results": {"notes": ["The level (+1/−1) is where those two charges cross, but the charge 0 may be stable between them, since the search for a trapped electron found only one that has at most a quarter of its orbital on any one atom, and whose depth this method can't give. Such a carrier can still be a small polaron that one atom shares with its neighbours. By r²SCAN or r²SCAN+rVV10, with the self-interaction taken out, most that we examined had over two thirds of their orbital on seven atoms. The charge of −1 may not be stable at all, since the state at a charge of 0 may lie lower.", "At a charge of +1, it has 1 N at 1.01 Å. At a charge of −1, it has 6 Li at 1.91 Å and 2 Al at 2.16 Å.", "These further numbers aren't settled. A state at a charge of 0 isn't counted, since a carrier might trap itself more deeply. If it is counted, then by r²SCAN's own states, at +1, 0 and −1, the metastable (+1/0) lies 0.67 eV below the conduction-band bottom. At a charge of 0 the search for a trapped electron found one that is bound by 1.15 eV, but only 21% of it lies on its leading atom. The distortion that traps the electron costs 2.72 eV, so that its light would peak at 0.28 eV.", "H₂ is taken as no richer than at 1000 K and 1 bar, and all else is at 0 K. With the Fermi level less than 0.63 eV above the valence-band top its energy is below zero, so it would form until it had pushed the Fermi level back."]}, "run_times": {"this_property": ["Our DFT code, r²SCAN single point (48 atoms, 3×3×3 k-mesh): 11 s on 4 vCPUs (Intel Xeon Platinum 8488C).", "Our DFT code, HSE06 single point with band energies (48 atoms, 3×3×3 k-mesh, bands at 2 k-points): 88 s on 16 vCPUs (Intel Xeon).", "Our DFT code, r²SCAN single point with band energies (48 atoms, 4×4×4 k-mesh, bands at 4 k-points): 7 s on 16 vCPUs (Intel Xeon).", "Our DFT code, r²SCAN DFPT Γ-point phonons, permittivity and Born charges with their ground state (48 atoms, 3×3×3 k-mesh, further k-points of its own for the field's response): 2.5 min on 4 vCPUs (Intel Xeon 6975P-C).", "pydefect, finite-size charge corrections, 18 runs: 2 to 3 s each on 4 vCPUs (AMD EPYC), summing to 40 s.", "Its runs, timed or not, include those on the perfect crystal, and any on an element, but not those behind its hull of competing phases."]}}